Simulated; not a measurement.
{"title": "The residual resistivity of amorphous Ru36W24C40", "composition, at.%": {"Ru": 35.7, "W": 24.3, "C": 40.0}, "series": ["The residual resistivity of amorphous Ru–W–C with Ru:W about 3:2", "The residual resistivity of amorphous Ru–W–C with about 40 at.% C"], "method": "The Kubo–Greenwood formula, summed by our own script on the levels and velocities of plane-wave PAW DFT in VASP 6.6.1, in r²SCAN, PBEsol and LDA, all on structures that PBEsol relaxed at 520 eV on 2×2×2 k-points. Each method has one self-consistent run on each cell, on 8 other inequivalent k-points, at 400 eV, with a Gaussian smearing of 0.1 eV and the PBE PAW datasets C, Ru and W. The runs have no spin, and no moments were tried. A periodic cell conducts perfectly by itself, so each one's conductivity, as a mean over directions, was summed with an added scattering rate η of 0.1 to 0.5 eV (a Lorentzian's half width), and fitted to 1/(ρ + aη) + cη. The result is the cells' mean ρ, and the extrapolation is our own. The atoms are at rest, so it leaves out phonons, as well as grain boundaries, surfaces, spin–orbit coupling and localisation beyond the cell.", "structures found by": "Three glasses of 140 atoms in a cube were quenched on the learned potential PET-MAD-XS, which has no spin, with every mass set to 40 u. Each random packing was held at 4200 K for 4 ps, cooled to 1260 K at a fixed volume, in 20 ps, and then further at zero pressure. The learned potential PET-MAD relaxed its atoms, and PBEsol then relaxed those and its volume. That is a far faster quench than any real one, and a deposited film may be less dense, differently ordered, partly crystalline or of several phases.", "our tests": "We haven't tested the size of the glass's cell, or the speed of its quench.", "lab check": "This method missed its lab check on glasses. r²SCAN (or PBEsol, for one with moments) was off by a factor of 1.5 on average, where our limit for passing is 1.35, against the measured resistivities of 14 amorphous alloys of transition metals with Si, Al or N. It was too low for 12 of them, and sevenfold too low for the richest in Si. It also put two of Ti with Si in the wrong order, among three pairs that differ only in composition. All were of two elements, only one had N, and none had Cu, Ru, Rh, Ir, B, C, O or two transition metals.", "doubts": ["Some of these results are doubtful; see the notes after them."], "results": {"r²SCAN": {"the residual resistivity, in µΩ·cm": 188, "the same from each cell alone, µΩ·cm": [192, 196, 176], "the same from η of 0.2 to 0.6 eV, µΩ·cm": 184, "states at the Fermi level, per eV and atom": 0.47}, "PBEsol": {"the residual resistivity, in µΩ·cm": 181, "the same from each cell alone, µΩ·cm": [183, 190, 170], "the same from η of 0.2 to 0.6 eV, µΩ·cm": 177, "states at the Fermi level, per eV and atom": 0.51}, "LDA": {"the residual resistivity, in µΩ·cm": 180, "the same from each cell alone, µΩ·cm": [182, 188, 169], "the same from η of 0.2 to 0.6 eV, µΩ·cm": 175, "states at the Fermi level, per eV and atom": 0.51}}, "the methods' range, as % of their mean": 4, "each element's rough share of the states at the Fermi level within the atoms' spheres, in r²SCAN, %": {"Ru": 63, "W": 30, "C": 7}, "the relaxed cells, in PBEsol": {"density, g/cm³": 12.5, "shortest and typical distance from an atom of the first element to the nearest of the second, Å": {"W–W": [2.63, 2.82], "W–Ru": [2.47, 2.65], "W–C": [1.98, 2.08], "Ru–Ru": [2.5, 2.66], "Ru–C": [1.93, 2.02], "C–C": [1.39, 2.76]}}, "the first cell": {"vectors, Å": [[11.67, 0.0, 0.0], [0.0, 11.67, 0.0], [0.0, 0.0, 11.67]], "atoms, Å": [["C", 2.78, 10.17, 8.0], ["C", 3.0, 4.69, 5.06], ["C", 2.7, 2.42, 8.68], ["C", 7.34, 0.46, 5.43], ["C", 9.38, 9.5, 4.09], ["C", 0.13, 6.16, 3.7], ["C", 9.5, 10.73, 0.64], ["C", 7.21, 5.84, 8.2], ["C", 7.4, 1.07, 10.76], ["C", 11.3, 9.3, 1.81], ["C", 10.16, 0.75, 4.01], ["C", 9.93, 5.66, 6.12], ["C", 3.81, 7.91, 0.8], ["C", 10.73, 5.41, 9.38], ["C", 10.69, 4.38, 0.92], ["C", 7.92, 5.32, 11.42], ["C", 4.34, 10.3, 10.86], ["C", 5.69, 4.18, 2.5], ["C", 10.41, 1.65, 11.41], ["C", 5.93, 1.71, 3.53], ["C", 11.22, 2.15, 8.57], ["C", 4.6, 6.68, 9.84], ["C", 11.0, 1.83, 3.64], ["C", 4.9, 11.04, 0.26], ["C", 6.98, 6.42, 6.91], ["C", 5.36, 3.49, 10.77], ["C", 0.42, 6.65, 0.46], ["C", 9.88, 8.19, 4.37], ["C", 9.51, 10.67, 6.87], ["C", 1.53, 8.29, 10.07], ["C", 1.04, 7.3, 3.41], ["C", 4.94, 8.08, 3.49], ["C", 6.77, 10.69, 8.66], ["C", 2.19, 4.84, 10.46], ["C", 8.56, 3.13, 6.26], ["C", 1.15, 11.57, 10.74], ["C", 8.65, 8.11, 8.03], ["C", 0.68, 7.81, 7.17], ["C", 3.87, 7.17, 6.35], ["C", 6.83, 9.06, 11.64], ["C", 8.23, 4.49, 3.73], ["C", 10.59, 9.46, 9.61], ["C", 0.07, 2.62, 4.57], ["C", 0.72, 0.31, 6.1], ["C", 4.87, 0.93, 7.92], ["C", 2.72, 9.77, 5.04], ["C", 6.36, 10.56, 2.97], ["C", 8.91, 6.34, 2.01], ["C", 4.96, 3.1, 5.85], ["C", 3.79, 1.95, 0.81], ["C", 0.97, 2.71, 1.71], ["C", 1.83, 3.51, 2.46], ["C", 6.09, 9.41, 5.61], ["C", 1.06, 4.45, 6.98], ["C", 1.45, 11.46, 2.84], ["C", 8.55, 2.28, 2.29], ["Ru", 5.29, 9.09, 1.71], ["Ru", 4.45, 6.49, 2.31], ["Ru", 3.29, 5.39, 8.78], ["Ru", 3.04, 0.3, 11.43], ["Ru", 2.61, 9.28, 11.41], ["Ru", 8.81, 10.72, 8.86], ["Ru", 5.13, 8.35, 10.8], ["Ru", 2.07, 11.62, 4.69], ["Ru", 2.36, 8.0, 8.26], ["Ru", 6.85, 1.05, 8.75], ["Ru", 3.73, 3.93, 1.74], ["Ru", 2.11, 2.94, 4.39], ["Ru", 1.27, 1.16, 9.21], ["Ru", 8.66, 5.14, 9.52], ["Ru", 3.02, 0.71, 7.22], ["Ru", 5.85, 5.1, 9.62], ["Ru", 0.65, 2.26, 6.54], ["Ru", 2.87, 10.01, 2.29], ["Ru", 6.53, 2.5, 1.73], ["Ru", 10.6, 9.14, 7.58], ["Ru", 0.76, 1.75, 0.01], ["Ru", 5.5, 4.67, 6.95], ["Ru", 11.13, 0.13, 7.67], ["Ru", 6.7, 10.81, 10.67], ["Ru", 5.66, 11.54, 6.37], ["Ru", 8.71, 0.94, 0.63], ["Ru", 10.63, 2.49, 1.71], ["Ru", 0.04, 7.59, 5.29], ["Ru", 4.06, 9.29, 6.63], ["Ru", 5.05, 7.29, 8.05], ["Ru", 11.44, 6.0, 7.48], ["Ru", 10.71, 10.9, 5.21], ["Ru", 6.04, 4.93, 0.68], ["Ru", 4.78, 2.79, 8.72], ["Ru", 5.39, 1.46, 11.27], ["Ru", 10.63, 11.31, 10.72], ["Ru", 10.08, 3.62, 7.68], ["Ru", 2.17, 6.09, 6.31], ["Ru", 6.76, 2.35, 5.32], ["Ru", 10.0, 7.34, 9.36], ["Ru", 1.93, 7.45, 1.54], ["Ru", 7.74, 10.11, 1.56], ["Ru", 8.58, 7.57, 6.04], ["Ru", 7.97, 5.01, 5.67], ["Ru", 7.33, 7.37, 9.58], ["Ru", 3.05, 7.94, 4.31], ["Ru", 10.01, 10.93, 2.57], ["Ru", 2.72, 1.28, 2.41], ["Ru", 8.09, 10.32, 5.5], ["Ru", 4.86, 4.4, 4.31], ["W", 7.05, 8.7, 3.76], ["W", 2.17, 5.43, 3.37], ["W", 11.51, 8.56, 11.47], ["W", 0.71, 9.45, 3.5], ["W", 8.68, 4.29, 1.55], ["W", 9.71, 6.15, 3.97], ["W", 8.8, 1.12, 6.74], ["W", 8.89, 9.13, 10.99], ["W", 7.36, 7.23, 0.72], ["W", 9.96, 6.23, 0.11], ["W", 0.85, 6.34, 10.09], ["W", 9.5, 8.3, 2.14], ["W", 9.36, 2.97, 4.33], ["W", 1.05, 3.79, 8.91], ["W", 3.24, 3.07, 10.75], ["W", 5.7, 6.99, 5.31], ["W", 4.22, 1.46, 4.71], ["W", 9.37, 1.54, 9.46], ["W", 3.69, 5.98, 11.55], ["W", 4.57, 10.77, 8.84], ["W", 3.09, 3.49, 6.83], ["W", 5.1, 0.32, 2.13], ["W", 7.79, 0.68, 3.31], ["W", 1.2, 4.67, 0.69], ["W", 7.46, 3.46, 7.98], ["W", 11.66, 4.65, 5.18], ["W", 4.68, 10.2, 4.23], ["W", 0.94, 10.11, 9.26], ["W", 1.28, 9.9, 6.57], ["W", 7.48, 3.17, 10.83], ["W", 10.62, 3.61, 10.65], ["W", 0.77, 10.89, 1.05], ["W", 6.94, 5.9, 3.11], ["W", 6.8, 9.05, 7.55]]}, "notes_on_the_results": {"doubts": ["Up to 16 of a cell's light atoms ended within 1.6 Å of another, and so are bonded to each other.", "A relaxation stopped early, with forces of up to 0.09 eV/Å and pressures of up to 0.1 GPa."]}, "run_times": ["melting and quenching, on the learned potential PET-MAD-XS, 3 runs (140 atoms): 843 to 1,718 s each on 4 vCPUs (AMD EPYC, Intel Xeon).", "relaxations with the learned potential PET-MAD, and not DFT, 3 runs (140 atoms): 22 to 51 s each on 4 vCPUs (AMD EPYC, Intel Xeon).", "PBEsol relaxation, in VASP, 9 runs (140 atoms): 202 to 2,922 s each on 32 vCPUs (AMD EPYC, Intel Xeon).", "r²SCAN single point with optical matrix elements, in VASP, 3 runs (140 atoms): 1,206 to 1,400 s each on 32 vCPUs (AMD EPYC).", "PBEsol single point with optical matrix elements, in VASP, 3 runs (140 atoms): 556 to 825 s each on 32 vCPUs (AMD EPYC).", "LDA single point with optical matrix elements, in VASP, 3 runs (140 atoms): 537 to 715 s each on 32 vCPUs (AMD EPYC)."]}